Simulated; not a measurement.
{"formula": "Fe6Rh5Pd", "space_group": "Immm", "property": "magnetic ground state among collinear orders", "method": {"name": "r²SCAN", "program": "dft", "known_error": "On metals of V to Ni other than oxides and halides in our tests, it told rightly whether a magnet has a net moment or is an antiferromagnet in 82 of 96, made strong magnets' net moments 14% too large on average, and gave moments to 13 of 22 that have no magnetic order. Its competing phases and elements may have used any of our builds. Put on one zero, their energies agreed within 0.13 meV per atom in nine of ten, but about one magnetic run in fifty ended in another state."}, "notes": ["The moments are spins alone, and a site's is that within a sphere whose radius is about 0.4 of its atom's shortest bond.", "A label such as Fe1 counts that element's sites, in the structure's order.", "Moments that are too large can reverse the polarisation's sign, as they do in iron.", "r²SCAN puts the magnetic metals Cr, Fe and Co too low in energy beside many of their compounds, so one that has been made can seem unstable, most of all where that element is among its competing phases.", "In our tests r²SCAN made most magnetic metals' net moments too large, a few by over half. A weak moment can be several times too large, and even a large one may not be real."], "caution": "Some of these results are doubtful; see the notes after them.", "structure": {"cell": {"a": 4.234, "b": 6.004, "c": 12.735}, "sites": [["Fe", "4g", 0, 0.2449, 0], ["Fe", "8l", 0, 0.2515, 0.3319], ["Rh", "2b", 0, 0.5, 0.5], ["Rh", "4i", 0, 0, 0.1671], ["Rh", "4j", 0.5, 0, 0.3362], ["Pd", "2c", 0.5, 0.5, 0]], "relaxed_in": "r²SCAN", "starting_structure": "a calculated one from the Alexandria database"}, "values": {"magnetic_order": "ferromagnetic", "kind_of_order_is_decided_in_this_method": true, "net_moment_μB_per_formula_unit": 25.56, "magnetisation_T": 1.84, "site_moments_μB": {"Fe1": 3.41, "Fe2": 3.42, "Rh1": 1.09, "Rh2": 1.11, "Rh3": 1.08, "Pd": 0.32}, "spin_polarisation_at_fermi_level_percent": -81, "list_of_orders": [{"order": "parallel spins", "energy_meV_per_magnetic_atom": 0}, {"order": "spins opposed in all of the Fe1–Fe1 pairs at 2.94 Å, all of the Fe2–Fe2 pairs at 2.98 Å and none of the Fe1–Fe2 pairs at 4.22 Å", "energy_meV_per_magnetic_atom": 46}, {"order": "spins opposed in none of the Fe1–Fe1 pairs at 2.94 Å, 1/3 of the Fe2–Fe2 pairs at 2.98 Å and 2/3 of the Fe1–Fe2 pairs at 4.22 Å", "energy_meV_per_magnetic_atom": 61}]}, "ground_state": {"method": "r²SCAN", "program": "dft", "energy_above_hull_meV_per_atom": 31}, "notes_on_the_results": {"notes": ["By their coarse meshes of k-points, the list's energies can be several meV off.", "The polarisation is averaged over about 0.1 eV, and is negative since it favours the minority spin.", "The crystal's relaxation moved far from the starting structure.", "This is the lowest state found from 26 collinear starts. The list's distances and energies, per Fe, are from rougher runs with fewer k-points, on the structure relaxed from parallel spins. With the two compared states relaxed and with the full k-points, the best other state (spins opposed in all of the Fe1–Fe1 pairs at 2.94 Å, 1/3 of Fe2–Fe2 at 2.98 Å and 2/3 of Fe1–Fe2 at 4.22 Å) lies 40 meV per Fe higher. The list leaves out further states, from +62 up.", "The best other state, which lay at +62 meV per Fe in the rougher runs, has relaxed into a structure that differs from the ground state's by a strain of up to 4.0%. A start with parallel spins that is relaxed from there reaches no clearly lower form.", "The ground state leaves out spin–orbit coupling, which is strong on Rh, and can change or remove the moments, and with them the order and any gap."]}}